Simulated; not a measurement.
{"formula": "Gd2FeSbO7", "space_group": "Imma", "property": "Bader charges", "method": {"name": "r²SCAN+U (U = 2.5 eV on Fe), with Bader's analysis of the density", "program": "our DFT code", "known_error": "In our tests on over 100 crystals, our DFT code's and VASP's mean charges of an element differed by 0.01 e in the median, and by about 0.3 e at most, in perchlorates, where our DFT code's match a calculation with all the electrons."}, "notes": ["Sites are numbered by element in the order of the structure's list, and are given only where an element's atoms differ by 0.05 e or more.", "A Bader charge is not an oxidation state: in a salt it's usually smaller, and in an alloy it also counts how the atoms share the space.", "Our own script averages the atoms' charges, and gives any maximum of the density on a bond between two like atoms of a non-metal or metalloid to those atoms.", "The values leave out spin–orbit coupling.", "The remaining notes are on the crystal's structure and ground state.", "In our tests on oxides, the gap in r²SCAN with a U missed measured ones by 0.5 eV on average, and was about as often too wide as too narrow.", "r²SCAN+U can choose the wrong magnetic order, or give one to a crystal that really has none."], "caution": "The crystal's structure or ground state is in some doubt; see the notes after the results.", "structure": {"cell": {"a": 7.253, "b": 7.364, "c": 10.297}, "sites": [["Gd", "4a", 0, 0, 0], ["Gd", "4c", 0.25, 0.25, 0.25], ["Fe", "4d", 0.25, 0.25, 0.75], ["Sb", "4b", 0, 0, 0.5], ["O", "4e", 0, 0.25, 0.1265], ["O", "4e", 0, 0.25, 0.4234], ["O", "4e", 0, 0.25, 0.8356], ["O", "16j", 0.2016, 0.0374, 0.6253]], "relaxed_in": "r²SCAN+U (U = 2.5 eV on Fe)", "starting_structure": "a calculated one from the Materials Project"}, "values": {"mean_charges_e": {"Gd": 2.19, "Fe": 1.96, "Sb": 3.07, "O": -1.34}, "charges_of_unlike_sites_e": {"O1": -1.39, "O2": -1.35, "O3": -1.32, "O4": -1.34}, "mean_basin_volumes_Å3": {"Gd": 14.3, "Fe": 7.9, "Sb": 9.0, "O": 13.2}}, "ground_state": {"method": "r²SCAN+U", "program": "our DFT code", "energy_above_hull_meV_per_atom": 0, "magnetic_order": "antiferromagnetic", "kind_of_order_is_decided_in_this_method": false}, "notes_on_the_results": {"notes": ["The remaining notes are on the crystal's structure and ground state.", "The magnetic order is undecided, since the lowest states are too close to rank with confidence."]}, "run_times": {"this_property": ["Our DFT code, r²SCAN+U single point with Bader charges (22 atoms, 5×5×5 k-mesh, spin-polarised): 94 s on 16 vCPUs (Intel Xeon)."]}}